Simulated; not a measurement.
{"material": "Er₃Si₅ on BAs(001)", "family": "semiconductors under one contact", "design": {"semiconductor": "BAs", "face": "(001)", "contact": "Er3Si5"}, "name": "Er₃Si₅ on BAs(001)", "semiconductor": "BAs", "semiconductor_face": "(001)", "contact": "Er3Si5", "contact_structure": "AlB₂ type with ordered vacancies", "contact_space_group": "P-62m", "spin": "none, so any magnetic order is left out", "terminating_element": null, "segregated_element": null, "method": "Periodic cells of alternating semiconductor and contact, each with two interfaces and its own orientation of the contact, which takes the strain. The learned potential PET-MAD chose each cell's endings and arrangement. Our DFT code then relaxed all but the semiconductor's middle in r²SCAN (PAW, 480 eV). A barrier joins r²SCAN's Fermi level to the bulk's HSE06 band edges through the electrostatic potential in that middle, with spin–orbit coupling in the valence edge. It and the interface energy are means of the cell's two interfaces. The interface energy is against the bulk semiconductor and the strained contact, whose strain energy is the learned potential's, at the chemical potentials given, which are in the middle of any range that is left free, and against the pure element for any added atoms. That with no reservoir has each cell at the potentials that favour it least, of those that the two crystals allow. A relaxation has settled once its forces are under 0.12 eV/Å and the next step promises under 0.03 eV, or once they are under 0.35 eV/Å and two steps have gained under 0.03 eV.", "check_against_measurements": {"summary": "The calculated electron barriers were compared with 84 published values, for cleanly laid metals and a few silicides on 16 semiconductors, and their difference between two semiconductors under one contact was 0.42 eV off (root mean square), or 0.38 eV without two partly finished cases. Diamond, SiC, GaN and ZnO were then set aside, as their barriers had been 0.6 to 1.2 eV off in separate checks of changing the contact, and on the other eleven it was 0.30 eV off, against 0.58 eV for predicting none, with barriers that were 0.16 eV too low on average, and nearly 0.4 eV on ZnS, ZnTe and CdTe. The difference between two contacts on one III–V crystal was worse than predicting none, and so was that between two nitrides or other such compounds on Si or Ge. On Ge, counting a later comparison, six of the seven contacts that were calculated under 0.35 eV measure 0.49 to 0.60. The ordered alloys, InAs, GaSb, AlSb, AlP, BP, BAs, BeTe, CdSe, the polar faces of CdS, compound contacts on any of these but Si and Ge, hole barriers, interface energies and the effect of changing the face are unchecked.", "properties": {"electron barrier": {"bar": "missed, with an error in a change of 0.42 eV, against a bar of 0.40 and 1.50 for predicting no change, once two partly finished cases are counted", "least_change_taken_as_resolved": "0.45 eV"}}, "failed": {"a barrier's change between two contacts on one III–V crystal": "an error in a change of 0.22 eV, against a bar of 0.40 and 0.17 for predicting no change", "a barrier's change between two nitrides or other such compounds on Si or Ge": "an error in a change of 0.36 eV, against a bar of 0.40 and 0.26 for predicting no change"}}, "known_limit": "Where our DFT code holds a lanthanide's 4f shell in the core, it uses pslibrary's PAW files with an added f projector. That projector was set by agreement with VASP, so a repeat in VASP isn't wholly independent.", "notes": ["arsenic's chemical potential is against its layers as r²SCAN relaxed them, which lie much further apart than in grey arsenic", "the 4f electrons of Er are held in the core, as for a trivalent atom", "every interface is clean and at 0 K; the search lets the outer 3 to 4 Å of each crystal mix, which for a reactive metal can take up most or all of the contact, as that may be only 11 Å thick", "the search is short and can miss the lowest arrangement, and the barriers have no image lowering or band bending", "the k-mesh is shifted to leave out the zone's centre, so states at a band's very edge aren't sampled; a negative barrier means that the Fermi level lies in the band, and its size is rough", "VASP supplied the band edges' small steps from the k-mesh to the true extrema, and the spin–orbit shift", "the learned potential was given Y in place of Er"], "caution": "Some of these results are doubtful; see the notes after them.", "electron_barrier_eV": 1.25, "hole_barrier_eV": 0.51, "hse06_band_gap_eV": 1.76, "interface_energy_J_per_m2": 0.29, "interface_energy_with_no_reservoir_J_per_m2": 0.98, "values_are": "means over the cells", "cells_without_a_result": 0, "barrier_standard_error_eV": 0.11, "barrier_standard_error_is": "from these cells' scatter", "chemical_potentials_against_the_elements_eV": {"B": -0.1, "As": -0.1, "Er": -0.93, "Si": -0.56}, "cells": [{"contact_face": "(10-11)", "contact_strains_percent": [3.7, -3.2], "area_angstrom2": 45.8, "formula": "As38B32Er15Si20", "electron_barrier_eV": 1.48, "hole_barrier_eV": 0.28, "interface_energy_J_per_m2": 0.23, "rough_electron_barriers_at_the_semiconductors_upper_and_lower_faces_from_the_field_in_its_middle_eV": [1.39, 1.57], "k_mesh": [4, 4, 1], "largest_force_eV_per_angstrom": 0.232, "relaxation_settled": true, "thickest_mixed_layer_angstrom": 0.7, "contact_atoms": 35, "contact_atoms_over_3.6_angstrom_from_the_semiconductors": 23, "structure_from_the_learned_potential": {"lattice_angstrom": [[-6.769, 0.0, 0.0], [-3.384, -6.769, 0.0], [-3.771, -2.467, 38.15]], "species": ["Si", "Si", "Er", "Si", "Si", "Er", "Si", "Er", "As", "Er", "As", "As", "As", "As", "B", "B", "B", "B", "As", "As", "As", "As", "B", "B", "B", "B", "As", "As", "As", "As", "B", "B", "B", "B", "As", "As", "As", "As", "B", "B", "B", "B", "As", "As", "As", "As", "B", "B", "B", "B", "As", "As", "As", "As", "B", "B", "B", "B", "As", "As", "As", "As", "B", "B", "B", "B", "As", "As", "As", "As", "B", "B", "B", "B", "As", "As", "As", "As", "Er", "As", "Er", "Si", "Si", "Er", "Si", "Si", "Er", "Si", "Er", "Si", "Si", "Er", "Si", "Si", "Er", "Si", "Er", "Si", "Si", "Er", "Si", "Si", "Er", "Si", "Er"], "cartesian_positions_angstrom": [[-3.526, -2.656, -14.636], [-5.985, -2.325, -14.283], [-5.009, -4.939, -13.726], [-2.705, -0.863, -13.261], [-7.084, -0.624, -13.102], [-8.27, -3.391, -12.63], [-7.309, -5.996, -12.23], [-4.95, -1.737, -11.385], [-3.707, -4.244, -11.121], [-1.734, -0.001, -10.513], [-6.775, -2.128, -9.014], [-6.756, -4.78, -9.004], [-3.422, -1.514, -8.953], [-3.346, -5.331, -8.934], [-1.711, -1.728, -7.808], [-8.426, -5.044, -7.798], [-5.088, -1.724, -7.786], [-5.066, -5.036, -7.769], [-8.481, -6.771, -6.61], [-1.678, -0.005, -6.604], [-1.722, -3.393, -6.559], [-5.039, -3.381, -6.546], [-6.773, 0.013, -5.385], [-3.386, -0.015, -5.41], [-6.768, -3.382, -5.398], [-3.379, -3.381, -5.346], [-3.384, -5.076, -4.177], [-6.769, -5.081, -4.202], [-6.768, -1.689, -4.193], [-3.383, -1.687, -4.182], [-5.077, -1.692, -2.992], [-1.692, -1.692, -2.992], [-5.077, -5.077, -2.992], [-8.461, -5.077, -2.992], [-5.077, 0.0, -1.795], [-1.692, 0.0, -1.795], [-5.077, -3.384, -1.795], [-8.461, -3.384, -1.795], [-3.384, -3.384, -0.598], [-6.769, -3.384, -0.598], [-6.769, 0.0, -0.598], [-3.384, 0.0, -0.598], [-3.384, -1.692, 0.598], [-6.769, -1.692, 0.598], [-3.384, -5.077, 0.598], [-6.769, -5.077, 0.598], [-8.461, -5.077, 1.795], [-5.077, -5.077, 1.795], [-5.077, -1.692, 1.795], [-1.692, -1.692, 1.795], [-8.461, -3.384, 2.992], [-5.077, -3.384, 2.992], [-5.077, 0.0, 2.992], [-1.692, 0.0, 2.992], [-3.384, 0.002, 4.184], [-6.771, 0.001, 4.185], [-3.388, -3.388, 4.189], [-6.767, -3.388, 4.189], [-6.774, -5.083, 5.391], [-3.382, -5.083, 5.39], [-3.383, -1.688, 5.377], [-6.77, -1.689, 5.379], [-5.075, -1.649, 6.568], [-1.694, -1.718, 6.572], [-5.078, -5.098, 6.58], [-8.463, -5.078, 6.603], [-5.072, -3.351, 7.695], [-1.698, -0.056, 7.77], [-8.463, -3.398, 7.807], [-8.467, -6.736, 7.839], [-6.712, -3.349, 8.936], [-3.439, -3.375, 8.958], [-3.351, -0.02, 9.02], [-0.049, -0.025, 9.023], [-6.389, -5.044, 10.105], [-3.765, -5.077, 10.157], [-3.528, -1.726, 10.244], [-6.668, -1.713, 10.254], [-8.515, -3.57, 11.756], [-7.644, -6.135, 12.716], [-5.144, -1.949, 12.835], [-4.026, -4.749, 13.427], [-6.359, -4.451, 13.653], [-2.023, -0.365, 14.245], [-2.981, -3.03, 14.632], [-7.285, -2.676, 14.92], [-8.645, -5.6, 15.397], [-4.486, -1.575, 15.851], [-5.242, -4.251, 16.423], [-0.617, -0.324, 16.823], [-3.046, -0.064, 17.012], [-2.03, -2.71, 17.559], [-3.031, -5.364, 18.141], [-7.372, -5.099, 18.355], [-5.241, -1.173, 18.758], [-4.508, -3.886, 19.276], [-5.241, -6.604, 19.792], [-7.368, -2.675, 20.194], [-3.03, -2.403, 20.406], [-8.805, -5.066, 20.968], [-6.417, -0.951, 21.561], [-3.989, -0.674, 21.757], [-5.225, -3.519, 22.144], [-4.521, -6.223, 22.68], [-1.858, -2.197, 23.157]]}, "structure_relaxed_in_r2scan": {"lattice_angstrom": [[-6.769, 0.0, 0.0], [-3.384, -6.769, 0.0], [-3.822, -2.273, 37.963]], "species": ["Si", "Si", "Er", "Si", "Si", "Er", "Si", "Er", "As", "Er", "As", "As", "As", "As", "B", "B", "B", "B", "As", "As", "As", "As", "B", "B", "B", "B", "As", "As", "As", "As", "B", "B", "B", "B", "As", "As", "As", "As", "B", "B", "B", "B", "As", "As", "As", "As", "B", "B", "B", "B", "As", "As", "As", "As", "B", "B", "B", "B", "As", "As", "As", "As", "B", "B", "B", "B", "As", "As", "As", "As", "B", "B", "B", "B", "As", "As", "As", "As", "Er", "As", "Er", "Si", "Si", "Er", "Si", "Si", "Er", "Si", "Er", "Si", "Si", "Er", "Si", "Si", "Er", "Si", "Er", "Si", "Si", "Er", "Si", "Si", "Er", "Si", "Er"], "cartesian_positions_angstrom": [[-3.593, -2.638, -14.5], [-6.002, -2.405, -14.191], [-5.026, -5.007, -13.699], [-2.694, -0.889, -13.169], [-7.079, -0.647, -13.053], [-8.268, -3.428, -12.641], [-7.347, -6.029, -12.18], [-4.924, -1.83, -11.427], [-3.679, -4.339, -11.2], [-1.735, -0.053, -10.491], [-6.76, -2.096, -9.027], [-6.743, -4.839, -9.0], [-3.439, -1.591, -8.974], [-3.358, -5.308, -8.955], [-1.706, -1.724, -7.834], [-8.421, -5.047, -7.81], [-5.1, -1.716, -7.782], [-5.067, -5.033, -7.774], [-8.48, -6.768, -6.614], [-1.679, -0.004, -6.608], [-1.717, -3.386, -6.582], [-5.048, -3.376, -6.552], [-6.772, 0.011, -5.386], [-3.385, -0.01, -5.413], [-6.771, -3.381, -5.396], [-3.378, -3.377, -5.358], [-3.384, -5.076, -4.182], [-6.771, -5.079, -4.204], [-6.769, -1.689, -4.194], [-3.383, -1.684, -4.186], [-5.077, -1.692, -2.992], [-1.692, -1.692, -2.992], [-5.077, -5.077, -2.992], [-8.461, -5.077, -2.992], [-5.077, 0.0, -1.795], [-1.692, 0.0, -1.795], [-5.077, -3.384, -1.795], [-8.461, -3.384, -1.795], [-3.384, -3.384, -0.598], [-6.769, -3.384, -0.598], [-6.769, 0.0, -0.598], [-3.384, 0.0, -0.598], [-3.384, -1.692, 0.598], [-6.769, -1.692, 0.598], [-3.384, -5.077, 0.598], [-6.769, -5.077, 0.598], [-8.461, -5.077, 1.795], [-5.077, -5.077, 1.795], [-5.077, -1.692, 1.795], [-1.692, -1.692, 1.795], [-8.461, -3.384, 2.992], [-5.077, -3.384, 2.992], [-5.077, 0.0, 2.992], [-1.692, 0.0, 2.992], [-3.381, 0.001, 4.181], [-6.768, -0.0, 4.183], [-3.386, -3.387, 4.191], [-6.762, -3.385, 4.192], [-6.765, -5.087, 5.384], [-3.376, -5.087, 5.386], [-3.371, -1.685, 5.374], [-6.764, -1.686, 5.379], [-5.061, -1.655, 6.558], [-1.684, -1.716, 6.581], [-5.07, -5.114, 6.573], [-8.451, -5.065, 6.592], [-5.061, -3.373, 7.661], [-1.679, -0.071, 7.8], [-8.447, -3.384, 7.814], [-8.441, -6.728, 7.802], [-6.661, -3.389, 8.935], [-3.461, -3.4, 8.94], [-3.362, 0.01, 9.037], [0.018, -0.005, 9.021], [-6.392, -5.027, 10.169], [-3.697, -5.064, 10.166], [-3.683, -1.748, 10.194], [-6.428, -1.732, 10.195], [-8.617, -3.677, 12.035], [-7.655, -6.232, 12.782], [-5.195, -2.016, 13.051], [-4.091, -4.774, 13.59], [-6.406, -4.522, 13.695], [-2.094, -0.398, 14.393], [-3.053, -3.032, 14.749], [-7.404, -2.79, 14.919], [-8.642, -5.585, 15.484], [-4.562, -1.554, 15.937], [-5.253, -4.258, 16.43], [-0.633, -0.302, 16.86], [-3.087, -0.055, 17.053], [-2.093, -2.681, 17.58], [-3.058, -5.329, 18.146], [-7.41, -5.066, 18.344], [-5.275, -1.126, 18.758], [-4.548, -3.845, 19.246], [-5.255, -6.575, 19.747], [-7.432, -2.598, 20.162], [-3.078, -2.347, 20.364], [-8.87, -5.0, 20.907], [-6.445, -0.88, 21.48], [-4.016, -0.59, 21.653], [-5.243, -3.425, 22.078], [-4.533, -6.144, 22.554], [-1.866, -2.128, 23.023]]}}, {"contact_face": "(11-21)", "contact_strains_percent": [1.9, -5.3], "area_angstrom2": 57.3, "formula": "As45B40Er17Si20", "electron_barrier_eV": 1.12, "hole_barrier_eV": 0.64, "interface_energy_J_per_m2": 0.3, "rough_electron_barriers_at_the_semiconductors_upper_and_lower_faces_from_the_field_in_its_middle_eV": [1.32, 0.92], "k_mesh": [4, 4, 1], "largest_force_eV_per_angstrom": 0.078, "relaxation_settled": true, "thickest_mixed_layer_angstrom": 0.0, "contact_atoms": 37, "contact_atoms_over_3.6_angstrom_from_the_semiconductors": 27, "structure_from_the_learned_potential": {"lattice_angstrom": [[3.384, 6.769, 0.0], [-6.769, 3.384, 0.0], [0.585, 3.257, 34.983]], "species": ["Er", "Si", "Er", "Er", "Si", "Si", "Si", "Si", "Si", "Er", "Er", "Er", "Er", "As", "As", "As", "As", "As", "B", "B", "B", "B", "B", "As", "As", "As", "As", "As", "B", "B", "B", "B", "B", "As", "As", "As", "As", "As", "B", "B", "B", "B", "B", "As", "As", "As", "As", "As", "B", "B", "B", "B", "B", "As", "As", "As", "As", "As", "B", "B", "B", "B", "B", "As", "As", "As", "As", "As", "B", "B", "B", "B", "B", "As", "As", "As", "As", "As", "B", "B", "B", "B", "B", "As", "As", "As", "As", "As", "B", "B", "B", "B", "B", "As", "As", "As", "As", "As", "Er", "Er", "Er", "Er", "Si", "Si", "Si", "Si", "Si", "Er", "Si", "Er", "Er", "Si", "Si", "Si", "Si", "Si", "Er", "Er", "Er", "Si", "Si", "Si"], "cartesian_positions_angstrom": [[0.762, 7.144, -14.302], [-2.356, 3.338, -14.24], [-2.64, 6.252, -14.363], [0.66, 1.553, -13.796], [-4.37, 2.255, -12.914], [-3.384, 8.925, -13.467], [-0.393, 4.486, -13.287], [-3.606, 4.701, -12.259], [2.201, 6.783, -11.841], [1.967, 3.924, -11.375], [-1.784, 2.704, -11.202], [-0.942, 6.533, -11.151], [-5.333, 3.47, -10.372], [-3.346, 5.202, -9.078], [-0.014, 8.26, -9.032], [-3.399, 8.324, -8.97], [0.019, 4.817, -8.976], [-0.001, 2.113, -8.923], [-5.03, 5.147, -7.782], [-1.726, 1.73, -7.786], [-1.704, 5.064, -7.778], [-1.69, 8.429, -7.799], [1.705, 5.027, -7.764], [1.712, 6.77, -6.62], [-5.082, 3.393, -6.623], [-1.668, 6.757, -6.568], [-1.751, 3.387, -6.557], [-5.049, 6.779, -6.513], [0.021, 6.772, -5.396], [-3.416, 3.394, -5.378], [-3.358, 6.764, -5.359], [-6.765, 3.385, -5.409], [-0.018, 3.38, -5.385], [-3.389, 1.694, -4.192], [-3.387, 5.075, -4.176], [-3.374, 8.468, -4.19], [-0.004, 1.688, -4.193], [0.003, 5.079, -4.193], [1.692, 5.077, -2.992], [-1.692, 1.692, -2.992], [-1.692, 5.077, -2.992], [-1.692, 8.461, -2.992], [-5.077, 5.077, -2.992], [1.692, 6.769, -1.795], [-1.692, 3.384, -1.795], [-1.692, 6.769, -1.795], [-5.077, 3.384, -1.795], [1.692, 3.384, -1.795], [-3.384, 6.769, -0.598], [-6.769, 3.384, -0.598], [0.0, 3.384, -0.598], [0.0, 6.769, -0.598], [-3.384, 3.384, -0.598], [-3.384, 8.461, 0.598], [0.0, 1.692, 0.598], [0.0, 5.077, 0.598], [-3.384, 1.692, 0.598], [-3.384, 5.077, 0.598], [-1.692, 5.077, 1.795], [-1.692, 8.461, 1.795], [-5.077, 5.077, 1.795], [1.692, 5.077, 1.795], [-1.692, 1.692, 1.795], [-1.692, 6.769, 2.992], [-5.077, 3.384, 2.992], [-5.077, 6.769, 2.992], [1.692, 6.769, 2.992], [-1.692, 3.384, 2.992], [-0.003, 3.381, 4.187], [0.002, 6.772, 4.182], [-3.387, 3.382, 4.195], [-3.389, 6.766, 4.179], [-3.38, 10.146, 4.193], [0.005, 5.084, 5.372], [-3.398, 1.683, 5.396], [-3.388, 5.088, 5.379], [-3.381, 8.444, 5.388], [0.003, 1.688, 5.388], [-1.688, 5.118, 6.553], [-1.699, 1.689, 6.575], [1.696, 5.04, 6.569], [-5.071, 5.066, 6.592], [-1.708, 8.443, 6.621], [-1.697, 3.445, 7.688], [1.695, 6.721, 7.741], [-5.094, 3.378, 7.793], [-5.064, 6.745, 7.796], [-1.699, 6.756, 7.857], [-3.353, 3.433, 8.89], [-0.042, 3.397, 8.902], [3.347, 6.754, 8.99], [0.059, 6.708, 9.013], [-3.4, 6.758, 9.124], [-3.0, 1.769, 10.038], [-0.354, 1.757, 10.091], [0.132, 4.941, 10.221], [-3.593, 4.962, 10.295], [-3.42, 8.535, 10.312], [-1.384, 6.898, 11.512], [-5.744, 3.946, 12.246], [-1.957, 3.204, 12.349], [1.614, 4.444, 12.684], [1.016, 7.174, 13.379], [-3.281, 5.661, 13.191], [-4.243, 1.903, 13.765], [0.096, 2.43, 14.438], [-3.416, 7.191, 14.974], [2.576, 6.499, 15.666], [-2.138, 2.27, 15.384], [-4.247, 4.371, 15.586], [-0.907, 5.559, 15.085], [-1.604, 8.296, 15.951], [1.284, 3.832, 16.07], [-1.909, 3.996, 17.452], [-5.723, 2.925, 17.748], [1.867, 5.703, 18.439], [-3.048, 6.846, 18.016], [0.259, 8.126, 18.124], [0.342, 2.396, 18.435], [-0.572, 5.393, 18.861], [-3.974, 4.196, 18.619], [-1.241, 0.694, 20.278]]}, "structure_relaxed_in_r2scan": {"lattice_angstrom": [[3.384, 6.769, 0.0], [-6.769, 3.384, 0.0], [0.518, 3.352, 34.792]], "species": ["Er", "Si", "Er", "Er", "Si", "Si", "Si", "Si", "Si", "Er", "Er", "Er", "Er", "As", "As", "As", "As", "As", "B", "B", "B", "B", "B", "As", "As", "As", "As", "As", "B", "B", "B", "B", "B", "As", "As", "As", "As", "As", "B", "B", "B", "B", "B", "As", "As", "As", "As", "As", "B", "B", "B", "B", "B", "As", "As", "As", "As", "As", "B", "B", "B", "B", "B", "As", "As", "As", "As", "As", "B", "B", "B", "B", "B", "As", "As", "As", "As", "As", "B", "B", "B", "B", "B", "As", "As", "As", "As", "As", "B", "B", "B", "B", "B", "As", "As", "As", "As", "As", "Er", "Er", "Er", "Er", "Si", "Si", "Si", "Si", "Si", "Er", "Si", "Er", "Er", "Si", "Si", "Si", "Si", "Si", "Er", "Er", "Er", "Si", "Si", "Si"], "cartesian_positions_angstrom": [[0.846, 7.123, -14.301], [-2.54, 3.338, -14.159], [-2.569, 6.244, -14.311], [0.768, 1.576, -13.874], [-4.406, 2.014, -12.884], [-3.311, 8.986, -13.582], [-0.364, 4.432, -13.346], [-3.48, 4.842, -12.106], [2.324, 6.819, -11.892], [1.982, 4.015, -11.6], [-1.755, 2.67, -11.343], [-0.753, 6.484, -11.227], [-5.258, 3.446, -10.462], [-3.398, 5.366, -8.939], [0.008, 8.374, -9.067], [-3.41, 8.024, -8.993], [-0.003, 4.813, -8.973], [-0.007, 2.104, -8.963], [-5.094, 5.169, -7.738], [-1.718, 1.736, -7.809], [-1.7, 5.07, -7.758], [-1.683, 8.41, -7.837], [1.696, 4.994, -7.772], [1.716, 6.764, -6.643], [-5.106, 3.382, -6.631], [-1.651, 6.758, -6.562], [-1.75, 3.386, -6.559], [-5.09, 6.781, -6.481], [0.033, 6.77, -5.394], [-3.424, 3.386, -5.386], [-3.365, 6.768, -5.359], [-6.775, 3.38, -5.409], [-0.038, 3.392, -5.354], [-3.385, 1.692, -4.192], [-3.39, 5.072, -4.18], [-3.377, 8.468, -4.186], [-0.01, 1.684, -4.189], [-0.001, 5.086, -4.179], [1.692, 5.077, -2.992], [-1.692, 1.692, -2.992], [-1.692, 5.077, -2.992], [-1.692, 8.461, -2.992], [-5.077, 5.077, -2.992], [1.692, 6.769, -1.795], [-1.692, 3.384, -1.795], [-1.692, 6.769, -1.795], [-5.077, 3.384, -1.795], [1.692, 3.384, -1.795], [-3.384, 6.769, -0.598], [-6.769, 3.384, -0.598], [0.0, 3.384, -0.598], [0.0, 6.769, -0.598], [-3.384, 3.384, -0.598], [-3.384, 8.461, 0.598], [0.0, 1.692, 0.598], [0.0, 5.077, 0.598], [-3.384, 1.692, 0.598], [-3.384, 5.077, 0.598], [-1.692, 5.077, 1.795], [-1.692, 8.461, 1.795], [-5.077, 5.077, 1.795], [1.692, 5.077, 1.795], [-1.692, 1.692, 1.795], [-1.692, 6.769, 2.992], [-5.077, 3.384, 2.992], [-5.077, 6.769, 2.992], [1.692, 6.769, 2.992], [-1.692, 3.384, 2.992], [-0.005, 3.38, 4.188], [0.002, 6.768, 4.186], [-3.387, 3.38, 4.196], [-3.388, 6.766, 4.181], [-3.381, 10.145, 4.194], [0.004, 5.077, 5.378], [-3.399, 1.678, 5.4], [-3.39, 5.083, 5.381], [-3.384, 8.442, 5.391], [-0.001, 1.686, 5.39], [-1.69, 5.107, 6.556], [-1.7, 1.678, 6.581], [1.694, 5.039, 6.58], [-5.075, 5.066, 6.593], [-1.713, 8.44, 6.619], [-1.702, 3.427, 7.701], [1.693, 6.715, 7.766], [-5.102, 3.376, 7.792], [-5.068, 6.741, 7.818], [-1.701, 6.748, 7.856], [-3.364, 3.409, 8.895], [-0.046, 3.389, 8.92], [3.343, 6.749, 9.011], [0.049, 6.718, 9.026], [-3.4, 6.741, 9.127], [-3.036, 1.769, 10.056], [-0.34, 1.747, 10.107], [0.092, 4.94, 10.242], [-3.592, 4.944, 10.302], [-3.359, 8.516, 10.324], [-1.374, 6.895, 11.513], [-5.701, 3.95, 12.239], [-1.954, 3.127, 12.399], [1.614, 4.422, 12.594], [0.986, 7.106, 13.33], [-3.238, 5.602, 13.137], [-4.235, 1.887, 13.703], [0.147, 2.459, 14.414], [-3.341, 7.283, 14.764], [2.638, 6.531, 15.526], [-2.096, 2.324, 15.411], [-4.22, 4.403, 15.519], [-0.885, 5.542, 15.108], [-1.527, 8.31, 15.874], [1.381, 3.886, 15.936], [-1.983, 4.076, 17.384], [-5.664, 2.972, 17.624], [2.158, 5.991, 18.358], [-3.023, 6.897, 17.862], [0.221, 8.193, 18.086], [0.234, 2.351, 18.105], [-0.573, 5.461, 18.736], [-4.024, 4.327, 18.572], [-1.186, 0.84, 20.183]]}}, {"contact_face": "(11-21)", "contact_strains_percent": [1.9, -5.3], "area_angstrom2": 57.3, "formula": "As46B40Er20Si25", "electron_barrier_eV": 1.16, "hole_barrier_eV": 0.6, "interface_energy_J_per_m2": 0.35, "k_mesh": [4, 4, 1], "largest_force_eV_per_angstrom": 0.047, "relaxation_settled": true, "thickest_mixed_layer_angstrom": 0.9, "contact_atoms": 45, "contact_atoms_over_3.6_angstrom_from_the_semiconductors": 32, "structure_from_the_learned_potential": {"lattice_angstrom": [[3.384, 6.769, 0.0], [-6.769, 3.384, 0.0], [-2.812, -0.769, 37.678]], "species": ["Si", "Si", "Er", "Er", "Er", "Si", "Si", "Si", "Si", "Si", "Er", "Er", "Er", "As", "Er", "As", "As", "As", "As", "As", "B", "B", "B", "B", "B", "As", "As", "As", "As", "As", "B", "B", "B", "B", "B", "As", "As", "As", "As", "As", "B", "B", "B", "B", "B", "As", "As", "As", "As", "As", "B", "B", "B", "B", "B", "As", "As", "As", "As", "As", "B", "B", "B", "B", "B", "As", "As", "As", "As", "As", "B", "B", "B", "B", "B", "As", "As", "As", "As", "As", "B", "B", "B", "B", "B", "As", "As", "As", "As", "As", "B", "B", "B", "B", "B", "As", "As", "As", "As", "As", "Er", "Er", "Er", "Er", "Si", "Si", "Si", "Si", "Si", "Er", "Er", "Er", "Si", "Si", "Si", "Si", "Si", "Er", "Er", "Er", "Si", "Si", "Si", "Si", "Si", "Er", "Er", "Er", "Si", "Si", "Si"], "cartesian_positions_angstrom": [[-4.923, 5.216, -14.771], [-4.037, 2.754, -14.75], [-3.555, 9.905, -14.554], [-2.308, 6.588, -14.572], [-1.115, 3.146, -14.576], [1.61, 4.104, -14.149], [0.491, 7.513, -14.136], [-3.037, 4.352, -12.87], [-3.726, 7.692, -12.315], [-1.553, 1.446, -12.317], [0.392, 5.602, -11.962], [-1.053, 8.779, -11.947], [-5.453, 5.456, -11.752], [3.059, 6.442, -11.246], [-1.878, 3.503, -10.238], [-0.083, 8.107, -9.044], [0.044, 5.292, -9.004], [0.08, 1.888, -9.011], [-3.348, 8.033, -8.957], [-3.446, 5.511, -8.925], [-1.684, 1.666, -7.894], [-1.686, 5.138, -7.778], [1.721, 5.048, -7.782], [-1.688, 8.367, -7.748], [-5.091, 5.153, -7.726], [-1.724, 3.378, -6.646], [-5.068, 3.376, -6.639], [1.748, 6.765, -6.616], [1.656, 3.41, -6.51], [-1.674, 6.76, -6.488], [0.046, 6.764, -5.375], [-3.393, 3.385, -5.418], [-3.394, 6.772, -5.346], [-6.746, 3.388, -5.405], [-0.042, 3.389, -5.38], [-3.374, 1.699, -4.197], [-3.388, 5.066, -4.187], [-3.382, 8.475, -4.183], [-0.004, 1.69, -4.195], [-0.003, 5.075, -4.182], [1.692, 5.077, -2.992], [-1.692, 1.692, -2.992], [-1.692, 5.077, -2.992], [-1.692, 8.461, -2.992], [-5.077, 5.077, -2.992], [1.692, 6.769, -1.795], [-1.692, 3.384, -1.795], [-1.692, 6.769, -1.795], [-5.077, 3.384, -1.795], [1.692, 3.384, -1.795], [-3.384, 6.769, -0.598], [-6.769, 3.384, -0.598], [0.0, 3.384, -0.598], [0.0, 6.769, -0.598], [-3.384, 3.384, -0.598], [-3.384, 8.461, 0.598], [0.0, 1.692, 0.598], [0.0, 5.077, 0.598], [-3.384, 1.692, 0.598], [-3.384, 5.077, 0.598], [-1.692, 5.077, 1.795], [-1.692, 8.461, 1.795], [-5.077, 5.077, 1.795], [1.692, 5.077, 1.795], [-1.692, 1.692, 1.795], [-1.692, 6.769, 2.992], [-5.077, 3.384, 2.992], [-5.077, 6.769, 2.992], [1.692, 6.769, 2.992], [-1.692, 3.384, 2.992], [-0.001, 3.38, 4.19], [-0.001, 6.762, 4.181], [-3.384, 3.388, 4.187], [-3.387, 6.772, 4.191], [-3.385, 10.151, 4.185], [0.01, 5.073, 5.385], [-3.387, 1.686, 5.366], [-3.383, 5.084, 5.392], [-3.395, 8.467, 5.39], [-0.0, 1.683, 5.384], [-1.69, 8.483, 6.556], [-1.706, 1.654, 6.564], [-1.676, 5.071, 6.579], [-5.081, 5.094, 6.59], [1.684, 5.075, 6.614], [-1.681, 3.331, 7.721], [-1.69, 6.803, 7.733], [-5.074, 3.402, 7.752], [1.67, 6.759, 7.821], [1.683, 3.392, 7.824], [-3.356, 3.375, 8.905], [-3.339, 6.78, 8.963], [-6.754, 3.383, 8.983], [-0.055, 3.34, 8.994], [-0.066, 6.802, 9.028], [-3.153, 5.058, 10.13], [-0.456, 5.029, 10.152], [-3.301, 8.452, 10.165], [0.147, 1.648, 10.244], [-3.416, 1.797, 10.255], [1.542, 6.341, 11.643], [-4.922, 3.668, 12.087], [-1.346, 3.074, 12.452], [-2.674, 6.807, 12.532], [1.334, 3.835, 13.067], [-0.134, 7.923, 13.159], [-3.2, 4.52, 14.348], [-1.619, 0.853, 14.614], [-4.148, 8.468, 14.661], [-0.244, 5.534, 15.017], [0.957, 2.226, 15.332], [-1.298, 8.889, 15.42], [-3.003, 6.536, 15.609], [-1.83, 3.05, 15.602], [-6.476, 3.474, 17.102], [-0.56, 3.956, 17.488], [-1.442, 6.607, 17.503], [-3.409, 4.481, 17.741], [-2.218, 1.223, 17.878], [-4.413, 7.812, 17.859], [0.64, 2.076, 18.299], [-1.624, 8.843, 18.322], [0.512, 5.79, 19.638], [-3.708, 2.928, 20.203], [-4.602, 5.566, 20.186], [-6.6, 3.423, 20.379], [-1.992, 6.956, 20.509], [-0.794, 3.364, 20.501], [0.853, 7.764, 20.924], [1.97, 4.419, 20.941], [-2.578, 4.77, 22.267]]}, "structure_relaxed_in_r2scan": {"lattice_angstrom": [[3.384, 6.769, 0.0], [-6.769, 3.384, 0.0], [-2.657, -0.821, 37.43]], "species": ["Si", "Si", "Er", "Er", "Er", "Si", "Si", "Si", "Si", "Si", "Er", "Er", "Er", "As", "Er", "As", "As", "As", "As", "As", "B", "B", "B", "B", "B", "As", "As", "As", "As", "As", "B", "B", "B", "B", "B", "As", "As", "As", "As", "As", "B", "B", "B", "B", "B", "As", "As", "As", "As", "As", "B", "B", "B", "B", "B", "As", "As", "As", "As", "As", "B", "B", "B", "B", "B", "As", "As", "As", "As", "As", "B", "B", "B", "B", "B", "As", "As", "As", "As", "As", "B", "B", "B", "B", "B", "As", "As", "As", "As", "As", "B", "B", "B", "B", "B", "As", "As", "As", "As", "As", "Er", "Er", "Er", "Er", "Si", "Si", "Si", "Si", "Si", "Er", "Er", "Er", "Si", "Si", "Si", "Si", "Si", "Er", "Er", "Er", "Si", "Si", "Si", "Si", "Si", "Er", "Er", "Er", "Si", "Si", "Si"], "cartesian_positions_angstrom": [[-5.06, 5.297, -14.767], [-4.16, 2.854, -14.672], [-3.695, 9.953, -14.511], [-2.422, 6.641, -14.476], [-1.201, 3.212, -14.474], [1.528, 4.165, -14.012], [0.355, 7.586, -14.042], [-3.132, 4.412, -12.784], [-3.739, 7.664, -12.162], [-1.606, 1.486, -12.29], [0.394, 5.698, -11.841], [-1.106, 8.832, -11.88], [-5.562, 5.507, -11.84], [3.005, 6.491, -11.22], [-1.972, 3.509, -10.295], [-0.1, 8.231, -9.099], [0.055, 4.921, -8.965], [0.086, 2.057, -8.991], [-3.327, 8.012, -8.964], [-3.417, 5.474, -8.919], [-1.708, 1.702, -7.912], [-1.686, 5.085, -7.762], [1.76, 4.992, -7.775], [-1.681, 8.378, -7.766], [-5.072, 5.155, -7.725], [-1.734, 3.369, -6.6], [-5.084, 3.372, -6.637], [1.737, 6.76, -6.663], [1.69, 3.39, -6.48], [-1.645, 6.749, -6.525], [0.051, 6.758, -5.392], [-3.408, 3.38, -5.4], [-3.361, 6.759, -5.342], [-6.758, 3.386, -5.418], [-0.031, 3.38, -5.367], [-3.377, 1.688, -4.197], [-3.385, 5.063, -4.179], [-3.377, 8.47, -4.188], [-0.006, 1.682, -4.192], [0.004, 5.076, -4.183], [1.692, 5.077, -2.992], [-1.692, 1.692, -2.992], [-1.692, 5.077, -2.992], [-1.692, 8.461, -2.992], [-5.077, 5.077, -2.992], [1.692, 6.769, -1.795], [-1.692, 3.384, -1.795], [-1.692, 6.769, -1.795], [-5.077, 3.384, -1.795], [1.692, 3.384, -1.795], [-3.384, 6.769, -0.598], [-6.769, 3.384, -0.598], [0.0, 3.384, -0.598], [0.0, 6.769, -0.598], [-3.384, 3.384, -0.598], [-3.384, 8.461, 0.598], [0.0, 1.692, 0.598], [0.0, 5.077, 0.598], [-3.384, 1.692, 0.598], [-3.384, 5.077, 0.598], [-1.692, 5.077, 1.795], [-1.692, 8.461, 1.795], [-5.077, 5.077, 1.795], [1.692, 5.077, 1.795], [-1.692, 1.692, 1.795], [-1.692, 6.769, 2.992], [-5.077, 3.384, 2.992], [-5.077, 6.769, 2.992], [1.692, 6.769, 2.992], [-1.692, 3.384, 2.992], [-0.001, 3.383, 4.189], [0.001, 6.768, 4.181], [-3.382, 3.391, 4.189], [-3.385, 6.775, 4.192], [-3.384, 10.154, 4.187], [0.011, 5.079, 5.383], [-3.385, 1.69, 5.37], [-3.382, 5.087, 5.394], [-3.392, 8.468, 5.392], [0.001, 1.687, 5.385], [-1.688, 8.486, 6.563], [-1.702, 1.663, 6.565], [-1.669, 5.083, 6.578], [-5.08, 5.095, 6.594], [1.687, 5.079, 6.61], [-1.673, 3.348, 7.723], [-1.684, 6.807, 7.756], [-5.072, 3.403, 7.769], [1.678, 6.764, 7.822], [1.683, 3.394, 7.829], [-3.341, 3.388, 8.908], [-3.34, 6.784, 8.976], [-6.751, 3.384, 9.015], [-0.05, 3.347, 9.0], [-0.05, 6.791, 9.038], [-3.171, 5.074, 10.13], [-0.442, 5.025, 10.154], [-3.312, 8.442, 10.2], [0.145, 1.659, 10.262], [-3.366, 1.816, 10.239], [1.498, 6.341, 11.572], [-4.867, 3.588, 11.962], [-1.375, 2.955, 12.57], [-2.784, 6.812, 12.618], [1.252, 3.901, 13.072], [-0.177, 7.792, 13.168], [-3.245, 4.478, 14.298], [-1.684, 0.847, 14.655], [-4.209, 8.392, 14.734], [-0.306, 5.501, 15.018], [0.933, 2.248, 15.311], [-1.302, 8.85, 15.387], [-3.021, 6.494, 15.582], [-1.863, 3.051, 15.591], [-6.49, 3.46, 17.0], [-0.564, 3.967, 17.466], [-1.437, 6.604, 17.454], [-3.438, 4.468, 17.651], [-2.222, 1.241, 17.839], [-4.389, 7.777, 17.833], [0.619, 2.062, 18.217], [-1.641, 8.834, 18.242], [0.518, 5.771, 19.53], [-3.684, 2.904, 20.06], [-4.587, 5.587, 20.056], [-6.618, 3.416, 20.216], [-1.969, 6.979, 20.414], [-0.763, 3.346, 20.412], [0.854, 7.759, 20.81], [1.982, 4.424, 20.847], [-2.544, 4.774, 22.133]]}}], "notes_on_the_results": {"notes": ["in cells 1, 2 and 3 the two interfaces together are rich in the semiconductor's anions, as the search could choose among a face's endings and add atoms; a real contact with fewer to draw on could have another barrier", "at hole barriers under 0.23 eV the Fermi level is inside r²SCAN's own valence band, whose holes may hold the barrier up", "the search could add or remove atoms at the chemical potentials given, as if from a reservoir, and the interface energy includes what that gained; had the two crystals been their only source, with pure elements left over, the same cells would give 0.98 J/m², or less if those elements reacted in turn"]}, "run_times": ["structure search with the learned potential PET-MAD, 3 runs (105 to 131 atoms): 654 to 775 s each on 16 vCPUs (AMD EPYC).", "r²SCAN relaxation in our DFT code, 3 runs (105 to 131 atoms): 145 to 173 s each on 16 vCPUs (AMD EPYC, Intel Xeon).", "r²SCAN single point in our DFT code (105 atoms): 366 s on 16 vCPUs (AMD EPYC).", "r²SCAN single point in our DFT code, 2 runs (122 to 131 atoms): 116 to 177 s each on 16 vCPUs (AMD EPYC)."]}